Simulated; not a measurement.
{"defect": "Cl in place of O", "place": "1.9 Å from the electrode's outer plane at interface 1", "stack": "amorphous HfO₂ between Ti₃AlC(001) electrodes", "series": ["Cl in place of O, in a stack of amorphous HfO₂ between Ti₃AlC(001) electrodes, by its depth", "Impurities in place of O at interface 1, in a stack of amorphous HfO₂ between Ti₃AlC(001) electrodes, by the element", "Cl in place of O at the interface, for amorphous HfO₂ between electrodes, by the electrode"], "model": "The clean cell has 285 atoms and an area of 139 Å², with sides of 11.8 and 11.8 Å. It repeats the electrode and the oxide with no vacuum, so it's a shorted capacitor with two interfaces, whose outer planes of metal are 18.5 Å apart. The electrode is 5 atomic planes of cubic antiperovskite Ti₃AlC(001), ending in its planes of Ti and Al, as a stand-in for TiAlC. It has r²SCAN's lattice. The oxide has its exact formula, with no further oxygen for the electrode. So thin a glass lies partly in layers along the electrodes. The learned potential PET-MAD melted the oxide and cooled it over 19 ps to its bulk's density, with springs that kept the electrode whole and the layers from mixing. r²SCAN took the lowest of 3 such stacks, tried 14 local disturbances on it (none of the last round lowered it by over 0.06 eV), and relaxed its atoms and period. It is one model, and a real interface has many structures. A barrier comes from a straight line through the oxide's inner potentials, extended towards the metal, though in a glass they can bend. ", "method": "Plane-wave PAW DFT, with waves that fade out about a cutoff of 510 eV and end at 561, a shifted 2×2×1 k-mesh and 0.2 eV of Gaussian smearing, extrapolated to none. The meta-GGA r²SCAN relaxed all the atoms. The screened hybrid HSE06, the meta-GGA LAK and the GGA PBEsol are single points on its structures. Each functional's last run had a search for lower electronic states, and a free spin unless a note says otherwise. A hybrid gives the oxide the widest gap of these, and is the least suited to the metal. The learned potential PET-MAD relaxed 14 starts at this site. r²SCAN relaxed 3 of the resulting forms. Before r²SCAN's lowest form was chosen, another learned potential relaxed 64 distortions of the best so far, and r²SCAN relaxed 1 of the new forms that it gave. The lattice is the clean stack's. Every formation energy includes r²SCAN's step to a 4×4×1 mesh, which is +0.01 eV. The oxide's band edges are its bulk's in the same functional, lined up by the potential at its inner atoms. A glass's lie in the tails of its bands. The cell is neutral, so any charge on the defect comes from the electrodes, whose Fermi level sets it. Every value is for this cell's 7.2 × 10¹³ defects per cm², with no correction to a lone defect. Inside the oxide that density favours smaller charges, lowers a positive defect's levels and raises a negative one's. No value has vibrations or temperature.", "known_errors": "Against 10 measured barriers for electrons, in stacks with stoichiometric interfaces, HSE06 was 1.34 eV off on average (42% of their size), mostly too low. That failed our check, as it did no better between like cases than predicting no change. Against 8 measured barriers for electrons, in stacks with oxidised interfaces, HSE06 was 0.80 eV off on average (25% of their size), mostly too low. That failed our check, as it did no better between like cases than predicting no change. A defect's shift of the barrier had the measured sign in 9 of 9 cases in HSE06, as a median over sites, though 7 of those medians were under 0.1 eV. No formation energy or size of a shift was checked. Where this model's barriers differ from a real gate's, a defect inside the oxide can take another charge there, and its energy differs by about its charge times that. In r²SCAN, doubling the cell's area (at one k-point) lowered the formation energies of charged defects inside the oxide by 0.07 to 0.21 eV in HfO₂ (four cases, averaging 3.5% of their mean size) and by 0.4 to 0.5 eV in SiO₂ (three, 23%). It moved two in amorphous Al₂O₃ by −0.1 and +0.7 eV, the second of which had rebuilt the small cell's glass, and two at an interface by up to 0.06 eV. A harder search, from other random starts, agreed within 0.02 eV in 22 of 23 sampled cases, and lowered one O vacancy in a glass by 1.4 eV (23%). Both used only PET-MAD. Further starts from another learned potential lowered 5 of 50 cases by over 0.1 eV, by a median of 0.4 eV (19%) and up to 4.8, and the method says whether this case had those. No search annealed, so a lower form can still be missed, above all in a glass.", "notes": ["In r²SCAN the bonding also changed over 5 Å from the defect (Hf130–O248), which is particular to this model, and the bands' shifts include that dipole.", "In r²SCAN and PBEsol the oxide's inner atoms hold a little charge at the Fermi level, in the tails of the electrode's states or in states of their own.", "With a free spin HSE06 makes a false magnet of this electrode (0.10 μB on its average atom), so its values here have no spin.", "In LAK the spins of far atoms differ from the clean stack's, which adds noise to that energy."], "conventions": "A formation energy exchanges atoms with Cl₂ molecules and O₂ molecules. Edges and peaks count from the Fermi level, and the near atoms' places from the defect, with z rising through the oxide from interface 1 to 2. The barrier runs from the Fermi level to the oxide's conduction edge. The bands' shift fades towards a far electrode because the two are shorted. The barrier's shift follows that of the bands back to the nearer interface, and a positive one raises the electrode's effective work function. A peak is one in the density of Kohn–Sham states on the oxide's atoms near the defect, between −5 and +2.8 eV, and isn't a charge transition level. An orbital of both spins that lay wholly on those atoms would count as two states.", "the_site_in_the_clean_stack_in_r²SCAN": [{"atom": "O237", "bonds_angstrom": ["Al 1.83", "Hf 2.07", "Hf 2.14"], "bader_charge": -1.54}], "formation_energy_eV": {"HSE06": 4.16, "LAK": 4.45, "r²SCAN": 4.21, "PBEsol": 3.84}, "electron_barrier_of_the_clean_interface_eV": {"HSE06": 1.19, "LAK": 0.94, "r²SCAN": 0.91, "PBEsol": 0.75}, "shift_of_that_barrier_eV": {"HSE06": -0.04, "LAK": -0.02, "r²SCAN": -0.03, "PBEsol": -0.02}, "agreement_of_the_functionals": {"formation_energy": "the same sign in all, with a spread of 0.61 eV, or 15% of its mean size", "shift_of_the_barrier": "within 0.02 eV of zero in some, with a spread of 0.02 eV"}, "relaxed_structure": {"r²SCAN": {"bonds_angstrom": {"Cl286": {"Al85": 2.24, "Hf154": 2.59, "Hf137": 2.63}}, "new_bonds_between_host_atoms_angstrom": {"O109–Hf137": 2.41}, "broken_bonds_angstrom": {"Ti86–O140": 2.94, "Hf130–O248": 3.05}, "largest_move_of_a_host_atom_angstrom": {"within 5 Å": 0.42, "beyond": 0.32}, "near_atoms_angstrom": {"Cl286": [0.0, 0.0, 0.0], "Al85": [0.12, -0.33, -2.21], "Hf154": [-1.48, 1.76, 1.19], "Hf137": [-1.42, -1.88, 1.18], "O201": [0.87, -1.3, 2.13], "O208": [-1.77, -0.05, 2.16], "O185": [-0.09, 2.96, 0.27], "O145": [2.95, -0.58, 0.17], "O259": [-0.07, 1.72, 2.65], "O218": [-2.97, -1.09, 0.08], "O179": [0.08, -3.17, 0.21], "Hf170": [2.06, -2.37, 0.76], "O106": [2.24, 1.73, 1.75], "Ti84": [0.1, 2.82, -1.78], "Hf111": [1.74, 0.29, 3.05], "Ti86": [-3.05, -0.53, -1.83], "Ti81": [3.12, -0.4, -1.83]}}}, "other_minima_without_the_electronic_search": {"r²SCAN": [{"eV_higher": 1.12, "bonded_to": "three Ti, one Al and one Hf"}]}, "electrons": {"HSE06": {"oxide_edges_nearest_the_defect_in_the_clean_stack_eV": {"valence": -4.36, "conduction": 1.19}, "those_edges_as_the_layer_of_defects_shifts_them_eV": {"valence": -4.43, "conduction": 1.13}, "peaks_that_it_adds_in_that_gap": "none found", "bader_electrons_gained_by_the_electrode": 0.21, "bader_charges": {"Cl286": -0.9, "Al85": -0.5, "Hf154": 2.71, "Hf137": 2.72}, "their_changes_from_the_clean_stack": {"Al85": -0.35, "Hf154": -0.03, "Hf137": -0.03}, "shift_of_the_oxide's_bands_eV_by_distance_from_that_interface": {"4 Å": -0.06, "7 Å": -0.01, "9 Å": -0.02, "12 Å": -0.01, "15 Å": 0.01}}, "LAK": {"oxide_edges_nearest_the_defect_in_the_clean_stack_eV": {"valence": -3.65, "conduction": 0.94}, "those_edges_as_the_layer_of_defects_shifts_them_eV": {"valence": -3.7, "conduction": 0.88}, "peaks_that_it_adds_in_that_gap": "none found", "bader_electrons_gained_by_the_electrode": 0.2, "bader_charges": {"Cl286": -0.89, "Al85": -0.74, "Hf154": 2.71, "Hf137": 2.73}, "their_changes_from_the_clean_stack": {"Al85": -0.33, "Hf154": -0.03, "Hf137": -0.03}, "spin_on_the_near_atoms_muB": 0.21, "shift_of_the_oxide's_bands_eV_by_distance_from_that_interface": {"4 Å": -0.05, "7 Å": 0.0, "9 Å": -0.01, "12 Å": -0.01, "15 Å": 0.01}}, "r²SCAN": {"oxide_edges_nearest_the_defect_in_the_clean_stack_eV": {"valence": -3.54, "conduction": 0.91}, "those_edges_as_the_layer_of_defects_shifts_them_eV": {"valence": -3.59, "conduction": 0.85}, "peaks_that_it_adds_in_that_gap": "none found", "bader_electrons_gained_by_the_electrode": 0.2, "bader_charges": {"Cl286": -0.9, "Al85": -0.54, "Hf154": 2.66, "Hf137": 2.67}, "their_changes_from_the_clean_stack": {"Al85": -0.33, "Hf154": -0.04, "Hf137": -0.03}, "spin_on_the_near_atoms_muB": 0.05, "shift_of_the_oxide's_bands_eV_by_distance_from_that_interface": {"4 Å": -0.05, "7 Å": 0.0, "9 Å": -0.01, "12 Å": -0.01, "15 Å": 0.01}}, "PBEsol": {"oxide_edges_nearest_the_defect_in_the_clean_stack_eV": {"valence": -3.14, "conduction": 0.75}, "those_edges_as_the_layer_of_defects_shifts_them_eV": {"valence": -3.19, "conduction": 0.71}, "peaks_that_it_adds_in_that_gap": "none found", "bader_electrons_gained_by_the_electrode": 0.21, "bader_charges": {"Cl286": -0.88, "Al85": -0.32, "Hf154": 2.54, "Hf137": 2.55}, "their_changes_from_the_clean_stack": {"Al85": -0.3, "Hf154": -0.04, "Hf137": -0.03}, "spin_on_the_near_atoms_muB": 0.0, "shift_of_the_oxide's_bands_eV_by_distance_from_that_interface": {"4 Å": -0.05, "7 Å": 0.0, "9 Å": 0.0, "12 Å": 0.0, "15 Å": 0.01}}}, "run_times": ["search of the defect's forms with the learned potential PET-MAD (285 atoms): 204 s on 16 vCPUs (AMD EPYC).", "relaxation with r²SCAN (285 atoms): 162 s on 16 vCPUs (AMD EPYC).", "single point with r²SCAN, 2 runs (285 atoms): 2,310 to 3,974 s each on 32 vCPUs (AMD EPYC).", "relaxation with r²SCAN, 5 runs (285 atoms): 1,094 to 2,912 s each on 32 vCPUs (AMD EPYC, AMD EPYC 9755).", "relaxations with a learned potential, and not DFT (285 atoms): 7 s on one shared H100.", "relaxation with r²SCAN (285 atoms): 66 s on one H100.", "single point with r²SCAN, 2 runs (285 atoms): 120 to 128 s each on one H100.", "single point with r²SCAN (285 atoms): 148 s on one H200.", "single point with HSE06, 2 runs (285 atoms): 116 to 978 s each on one H200.", "single point with HSE06 (285 atoms): 117 s on one H100.", "single point with LAK, 2 runs (285 atoms): 3,416 to 7,427 s each on 32 vCPUs (AMD EPYC, Intel Xeon).", "single point with PBEsol (285 atoms): 959 s on 32 vCPUs (Intel Xeon).", "single point with PBEsol (285 atoms): 43 s on one H100."]}